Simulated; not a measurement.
{"formula": "WCo2Ir", "space_group": "Ama2", "property": "relaxed structure and formation energy", "method": {"name": "r²SCAN", "program": "dft", "known_error": "On magnetic metals in our tests, it missed measured formation enthalpies by 0.08 eV per atom and volumes by 2% on average. Its competing phases and elements may have used any of our builds. Put on one zero, their energies agreed within 0.13 meV per atom in nine of ten, but about one magnetic run in fifty ended in another state."}, "notes": ["A learned potential took the relaxation's first steps, and DFT finished it. No distortion of lower symmetry was looked for, except any that an order of spins or orbitals brings, so the crystal may be unstable against one.", "The values with spin–orbit coupling rest on a further run, with no atom moved and the spins started along c. All the others leave it out.", "The hull is built from a list of measured and predicted phases of these elements, in the same method. Most of those were relaxed by a learned potential and then loosely by DFT, which in a few left the potential's cell as it was.", "In our tests the cohesive energies of 22 transition metals missed by 0.4 eV per atom on average, and a compound carries its elements' errors in proportion.", "The states at the Fermi level are averaged over about 0.1 eV.", "A label such as Co1 counts that element's sites, in the structure's order.", "The formation energy is relative to bcc W, ferromagnetic fcc Co (lower in r²SCAN than its usual form) and fcc Ir.", "r²SCAN puts the magnetic metals Cr, Fe and Co too low in energy beside many of their compounds, so one that has been made can seem unstable, most of all where that element is among its competing phases. In our tests, the formation energies of CoSb, Co₂P, Zr₂Co, HfCo₂, FeGe, FeSi and Cr₃Si lay about 0.1 to 0.2 eV per atom above measured ones, but those of Pt's alloys with Cr or Fe (CrPt₃, FePt, FePt₃ and Fe₃Pt) lay about as far below.", "r²SCAN can give a metal moments that are too large, or that the real one lacks, and can choose the wrong order."], "caution": "Some of these results are doubtful; see the notes after them.", "values": {"formation_energy_eV_per_atom": -0.065, "energy_above_hull_meV_per_atom": 85, "cohesive_energy_eV_per_atom": 6.2, "band_gap_eV": 0.0, "states_at_fermi_level_per_eV_per_atom": 0.61, "unenhanced_sommerfeld_coefficient_mJ_per_K2_per_mol_of_atoms": 1.44, "density_g_per_cm3": 16.15, "volume_Å3_per_atom": 12.7, "magnetic_order": "antiferromagnetic", "kind_of_order_is_decided_in_this_method": false, "net_moment_μB_per_formula_unit": 0.0, "formation_energy_with_spin_orbit_eV_per_atom": -0.064, "band_gap_with_spin_orbit_eV": 0.0, "states_at_fermi_level_with_spin_orbit_per_eV_per_atom": 0.62, "dimensions_of_bonding": 3, "is_polar": true, "nearest_neighbours_Å": {"W–Co": 2.54, "Co–Ir": 2.56, "W–Ir": 2.56}, "neighbours": {"W": "8 Co at 2.54 to 2.67 Å and 4 Ir (1 at 2.56, 2 at 2.64 and 1 at 2.72 Å) [anticuboctahedron]", "Co1": "4 W (1 at 2.54, 2 at 2.62 and 1 at 2.67 Å), 4 Co (3 at 2.58 and 1 at 2.70 Å) and 4 Ir (2 at 2.58 and 2 at 2.64 Å) [anticuboctahedron]", "Co2": "2 Ir at 2.56 and 2.65 Å, 6 Co (3 at 2.58, 2 at 2.59 and 1 at 2.70 Å) and 4 W (2 at 2.60, 1 at 2.63 and 1 at 2.66 Å) [anticuboctahedron]", "Ir": "4 W (1 at 2.56, 2 at 2.64 and 1 at 2.72 Å), 6 Co at 2.56 to 2.65 Å and 2 Ir at 2.65 Å [anticuboctahedron]"}, "shortest_distances_of_other_pairs_Å": {"W–W": 3.68}, "lowest_mixture_of_other_formulas": [{"formula": "WIr", "space_group": "Pmma", "share_of_atoms": 0.5, "formation_energy_eV_per_atom": -0.301, "structure_is_from": "the Materials Project"}, {"formula": "Co", "share_of_atoms": 0.5}], "energy_above_that_mixture_meV_per_atom": 85}, "structure": {"cell": {"a": 4.243, "b": 9.183, "c": 5.214}, "sites": [["W", "4b", 0.25, 0.1688, 0], ["Co", "4b", 0.25, 0.1636, 0.4871], ["Co", "4b", 0.25, 0.4188, 0.7442], ["Ir", "4b", 0.25, 0.4132, 0.2357]], "relaxed_in": "r²SCAN", "before_relaxation": {"source": "a calculated one from the Open Quantum Materials Database", "space_group": "Ama2", "cell": {"a": 4.229, "b": 9.209, "c": 5.253}, "sites": [["W", "4b", 0.25, 0.1668, 0], ["Co", "4b", 0.25, 0.1643, 0.4813], ["Co", "4b", 0.25, 0.4194, 0.7411], ["Ir", "4b", 0.25, 0.4146, 0.2284]]}}, "notes_on_the_results": {"notes": ["Another structure of this formula, one from OQMD in space group Cmcm, lies 35 meV per atom below the crystal. That structure has a formation energy of −0.100 eV per atom and 12.6 Å³ per atom, and is listed with 8 atoms in its primitive cell. On its own mesh of k-points, that structure's gap is zero in r²SCAN.", "The magnetic order is undecided, since the lowest states are too close to rank with confidence.", "In its magnetic order, a distortion strains the crystal by up to 0.3%, which is averaged out in the structure that is given."]}, "run_times": {"relaxation_and_ground_state": ["The learned potential PET-OMat, first guess at the structure, which DFT may not use (8 atoms): 13 s on 4 vCPUs (Intel Xeon).", "r²SCAN single point, 4 runs (8 atoms): from 11 s (96 k-points, spin-polarised) to 41 s (512 k-points, spin-polarised, light settings) on 4 vCPUs (Intel Xeon), summing to 1.8 min.", "r²SCAN single point, 15 runs (spin-polarised): from 15 s (8 atoms, 504 k-points, light settings) to 2.4 min (16 atoms, 256 k-points, light settings) on 16 vCPUs (Intel Xeon), summing to 11 min.", "r²SCAN relaxation, 3 runs (spin-polarised): from 20 s (8 atoms, 360 k-points, 5 steps) to 98 s (16 atoms, 180 k-points, 6 steps) on 16 vCPUs (Intel Xeon), summing to 3.0 min.", "r²SCAN single point (8 atoms, 504 k-points, spin-polarised, light settings): 2.4 min on 16 vCPUs (Intel Xeon).", "r²SCAN single point with band energies (16 atoms, 432 k-points, bands at 312 k-points, spin-polarised): 2.3 min on 16 vCPUs (Intel Xeon).", "r²SCAN single point with density of states (16 atoms, 96 k-points, 768-point k-mesh for the density of states, spin-polarised): 57 s on 16 vCPUs (Intel Xeon).", "r²SCAN+SOC single point with density of states (16 atoms, 96 k-points, 768-point k-mesh for the density of states): 92 s on 16 vCPUs (AMD EPYC).", "Together these used 5.9 vCPU-hours."]}}